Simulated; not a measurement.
{"formula": "ZnSc2S4", "space_group": "Fd-3m", "property": "point defect", "of": {"defect": "interstitial H"}, "method": {"name": "HSE06 supercell at one k-point, with the atoms held where r²SCAN left them after a search in PBEsol, and corrected for its size", "program": "VASP 6.6.1, with our DFT code for the band gap and the permittivities, and pydefect 0.10.1 for the correction", "known_error": "Hydrogen's levels were 0.09 eV from measured ones on average in eight semiconductors."}, "notes": ["Charges from +1 to −1 were calculated, in a supercell of 56 atoms whose images lie 10.5 Å apart. There, at one mean-value k-point, away from Γ, VASP relaxed ten defect structures with PBEsol, and then, with r²SCAN, the best at each charge that the defect held. A relaxation stops, often at its first step in the second functional, once it is predicted to gain under 4 meV more in the first or 8 meV in the second, and that gain is counted. One that runs out of steps may have up to 50 meV left. The size correction (after Kumagai and Oba) uses a static permittivity of 15.4.", "Only its likeliest places were calculated, so a lower one may have been missed. Only the nearest neighbours are listed, so longer bonds may be left out.", "A shallow level's depth isn't the hybrid's own, since the model takes its mass and permittivity from the study in r²SCAN."], "caution": "Some of these results are doubtful; see the notes after them.", "values": {"host_band_gap_eV": 1.57, "stable_charges": [1, 0], "transition_levels": [{"charges": "+1/0", "above_valence_band_eV": 1.55, "below_conduction_band_eV": 0.02, "kind": "shallow donor"}]}, "structure": {"origin_choice": 2, "cell": {"a": 10.491}, "sites": [["Zn", "8a", 0.125, 0.125, 0.125], ["Sc", "16d", 0.5, 0.5, 0.5], ["S", "32e", 0.2545, 0.2545, 0.2545]], "relaxed_in": "r²SCAN", "starting_structure": "a calculated one from the Materials Project"}, "ground_state": {"method": "r²SCAN", "program": "our DFT code", "energy_above_hull_meV_per_atom": 3, "magnetic_order": "none"}, "notes_on_the_results": {"notes": ["VASP then ran HSE06 on three of the defect's structures and on the perfect cell, with the atoms held. Those are the states that were stable in r²SCAN or might become so, and the hybrid hasn't tested any other charge. The valence-band top is the perfect cell's highest level, moved by r²SCAN's step from its k-point to the true top, and the gap of 1.6 eV is HSE06's by our DFT code.", "As the Fermi level rises through the gap, the defect's charge goes from +1 to 0. (+1/0) is shallow: no deeper state of its electron was found, and a hydrogen-like model with a calculated band mass of 0.32 free-electron masses binds it by roughly 0.018 eV. No negative state was found to be stable in the gap (though the crossing (+1/−1) lies only 0.15 eV inside the conduction band).", "Counting from the valence-band top, the study from r²SCAN's energies, in the same gap, has (+1/0) shallow, about 0.018 eV from the conduction-band bottom by a hydrogen-like model.", "At a charge of +1, it has 1 S at 1.36 Å.", "In HSE06 some of the charge is in a band at a charge of 0, so that state is left out.", "These further numbers aren't settled. A state at a charge of 0 isn't counted, since some of the charge is in a band. If it is counted, then by HSE06's own states, at +1, 0 and −1, (+1/0) lies 0.36 eV inside the conduction band. The energy of so spread an electron depends on the cell. At its one k-point, the perfect crystal's lowest empty level lies 0.59 eV above the conduction-band bottom, and the electron gains up to 0.11 eV by exchange with itself.", "The remaining notes are on the crystal's structure and ground state.", "Learned potentials relaxed some other structures of this formula and put them higher, and DFT didn't calculate them, so one may still be lower.", "At its size, the gap in r²SCAN is typically 20 to 40% too narrow, by our tests, and can be under half the real one."]}, "run_times": {"this_property": ["Our DFT code, r²SCAN single point (14 atoms, 3×3×3 k-mesh): 7 s on 4 vCPUs (AMD EPYC).", "Our DFT code, HSE06 single point (14 atoms, 4×4×4 k-mesh): 33 s on 16 vCPUs (AMD EPYC).", "Our DFT code, r²SCAN single point with band energies (14 atoms, 4×4×4 k-mesh, bands at 4 k-points): 10 s on 4 vCPUs (AMD EPYC).", "Our DFT code, r²SCAN DFPT Γ-point phonons, permittivity and Born charges with their ground state (14 atoms, 5×5×5 k-mesh, further k-points of its own for the field's response): 49 s on 16 vCPUs (AMD EPYC).", "pydefect, finite-size charge corrections, 12 runs: 2 to 3 s each on 4 vCPUs, summing to 27 s.", "Its runs, timed or not, include those on the perfect crystal, and the semilocal search for the defect's structures."]}}